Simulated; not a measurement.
{"formula": "MgFeIr6", "space_group": "P4/mmm", "property": "plasma frequency and Fermi velocity", "method": {"name": "r²SCAN", "program": "The DFT code and BoltzTraP2 26.3.1", "known_error": "In our tests on 28 metals, its plasma frequencies missed the measured ones by 13% in the median and were mostly too high, most of all in the magnets Fe and FeSn, at 1.7 and 2.6 times the measured."}, "notes": ["BoltzTraP2 interpolated the bands from 15799 irreducible k-points. The sums over the Fermi surface are at 300 K, without spin–orbit coupling. The plasma frequency is Drude's, unscreened. All electrons are taken to have one mean free path λ, which isn't calculated. Correlations that make electrons heavier are left out.", "These are the figures of the magnetic order that is given, and can change much with that order.", "The remaining notes are on the crystal's structure and ground state.", "r²SCAN puts the magnetic metals Cr, Fe and Co too low in energy beside many of their compounds, so one that has been made can seem unstable, most of all where that element is among its competing phases.", "r²SCAN can give a metal moments that are too large, or that the real one lacks, and can choose the wrong order."], "structure": {"cell": {"a": 3.835, "c": 7.681}, "sites": [["Mg", "1a", 0, 0, 0], ["Fe", "1b", 0, 0, 0.5], ["Ir", "1c", 0.5, 0.5, 0], ["Ir", "1d", 0.5, 0.5, 0.5], ["Ir", "4i", 0, 0.5, 0.2571]], "relaxed_in": "r²SCAN", "starting_structure": "a calculated one from the Alexandria database"}, "values": {"plasma_frequency_eV": 4.5, "rms_fermi_velocity_1e5_m_per_s": 3.74, "resistivity_times_mean_free_path_1e-16_ohm_m2": 10.4, "lowest_plasma_frequency_eV": 4.45, "highest_plasma_frequency_eV": 4.61, "resistivity_times_mean_free_path_along_best_axis_1e-16_ohm_m2": 10.0, "resistivity_times_mean_free_path_along_worst_axis_1e-16_ohm_m2": 10.5}, "ground_state": {"method": "r²SCAN", "program": "dft", "energy_above_hull_meV_per_atom": 82, "magnetic_order": "antiferromagnetic"}, "notes_on_the_results": {"notes": ["The plasma frequency is 4.45 eV in the ab plane and 4.61 along c, with a root mean square of 4.50. On their own k-mesh, these sums have 0.78 states per eV and atom at the Fermi level.", "The resistivity times λ is 10.5 × 10⁻¹⁶ Ω m² in the ab plane and 10.0 along c, with a harmonic mean of 10.4."]}, "run_times": {"this_property": ["r²SCAN single point with band energies, 80 runs (16 atoms, 400 k-points, spin-polarised): from 19 s (bands at 70 k-points) to 5.0 min (bands at 395 k-points) on 16 vCPUs, summing to 2.0 h.", "BoltzTraP2, band interpolation and Boltzmann transport, 5 runs (16 atoms): from 6 s (26 bands, 70 irreducible k-points) to 51 s (28 bands, 2,769 irreducible k-points) on 4 vCPUs (AMD EPYC), summing to 81 s.", "BoltzTraP2, band interpolation and Boltzmann transport, 2 runs (16 atoms, 28 bands): 3.1 min (7,368 irreducible k-points) and 16 min (15,799 irreducible k-points) on 32 vCPUs.", "Together these used 43 vCPU-hours."]}}